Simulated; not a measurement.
{"formula": "Rb2Mg(SeO3)2", "space_group": "R-3m", "property": "relaxed structure and formation energy", "method": {"name": "r²SCAN", "program": "dft", "known_error": "On oxides and halides in our tests, it missed measured formation enthalpies by 0.07 eV per atom and volumes by 1% on average. Its competing phases and elements may have used any of our builds. Put on one zero, their energies agreed within 0.13 meV per atom in nine of ten, but about one magnetic run in fifty ended in another state."}, "notes": ["A learned potential took the relaxation's first steps, and DFT finished it. No distortion of lower symmetry was looked for, except any that an order of spins or orbitals brings, so the crystal may be unstable against one.", "The hull is built from a list of measured and predicted phases of these elements, in the same method. Most of those were relaxed by a learned potential and then loosely by DFT, which in a few left the potential's cell as it was.", "The formation energy is relative to bcc Rb, hcp Mg, trigonal Se and O₂ molecules.", "Our list of phases has no other structure of this formula, so none was compared.", "The gap in r²SCAN is typically 20 to 30% too narrow, by our tests."], "values": {"formation_energy_eV_per_atom": -1.704, "energy_above_hull_meV_per_atom": 0, "cohesive_energy_eV_per_atom": 4.01, "band_gap_eV": 5.16, "gap_is_direct": false, "least_direct_gap_eV": 5.19, "density_g_per_cm3": 4.27, "volume_Å3_per_atom": 15.87, "magnetic_order": "none", "dimensions_of_bonding": 3, "is_polar": false, "nearest_neighbours_Å": {"Se–O": 1.7, "Mg–O": 2.15, "Rb–O": 2.97}, "neighbours": {"Rb": "9 O (3 at 2.97 and 6 at 3.10 Å) and 1 Se at 3.32 Å [3 more Se at 3.82 Å]", "Mg": "6 O at 2.15 Å [MgO₆ octahedron, angles 85 to 95°]", "Se": "3 O at 1.70 Å and 1 Rb at 3.32 Å", "O": "1 Se at 1.70 Å, 1 Mg at 2.15 Å and 3 Rb (1 at 2.97 and 2 at 3.10 Å)"}, "shortest_distances_of_other_pairs_Å": {"Rb–Rb": 3.41, "Rb–Mg": 3.79}, "lowest_mixture_of_other_formulas": [{"formula": "Rb2SeO3", "space_group": "C2/m", "share_of_atoms": 0.545, "formation_energy_eV_per_atom": -1.58, "structure_is_by_analogy": true}, {"formula": "MgSeO3", "space_group": "C2/c", "share_of_atoms": 0.455, "formation_energy_eV_per_atom": -1.79, "structure_is_by_analogy": true}], "energy_above_that_mixture_meV_per_atom": -29}, "structure": {"cell": {"a": 5.579, "c": 19.434}, "sites": [["Rb", "6c", 0, 0, 0.1952], ["Mg", "3a", 0, 0, 0], ["Se", "6c", 0, 0, 0.3659], ["O", "18h", 0.16, 0.84, 0.5976]], "relaxed_in": "r²SCAN", "before_relaxation": {"source": "a calculated one, made by putting other elements into a structure from the Materials Project or the Crystallography Open Database and relaxing it with the learned potential PET-OMat", "space_group": "R-3m", "cell": {"a": 5.674, "c": 19.754}, "sites": [["Rb", "6c", 0, 0, 0.1962], ["Mg", "3a", 0, 0, 0], ["Se", "6c", 0, 0, 0.3662], ["O", "18h", 0.1604, 0.8396, 0.5975]]}}, "notes_on_the_results": {"notes": ["Through its 6 O, Mg shares corners with 6 Se. Through its 3 O, Se shares corners with 3 Mg. That count leaves out Rb.", "The relaxed crystal is itself among the listed phases, one built by analogy with a form of K₂MgSe₂O₆.", "No moments survive from a start with parallel spins.", "The band gap is indirect, from the zone-boundary point k = (0, 0.5, 1) to a point near k = (0.32, 0.33, 0.02). The least direct gap lies at a point near k = (0.34, 0.34, 0). Here k is in the reciprocal axes of the conventional cell."]}, "run_times": {"relaxation_and_ground_state": ["The learned potential PET-MAD, first guess at the structure, which DFT may not use (11 atoms): 13 s on 4 vCPUs (AMD EPYC).", "r²SCAN single point, 2 runs (11 atoms): 7 s (4×4×4 k-mesh, spin-polarised) and 9 s (245 k-points) on 4 vCPUs.", "r²SCAN relaxation (11 atoms, 4×4×4 k-mesh, 6 steps): 11 s on 4 vCPUs (AMD EPYC).", "r²SCAN single point with band energies, 3 runs (11 atoms, 4×4×4 k-mesh): from 7 s (bands at 15 k-points) to 11 s (bands at 43 k-points) on 4 vCPUs, summing to 27 s.", "Together these used 4.5 vCPU-minutes."]}}